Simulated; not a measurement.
{"material": "5 layers of WS₂, stacked as AbA BcB CaC AcA BaB", "series": ["5 layers of WS₂: the stacking changes"], "method": "Plane-wave PAW DFT in VASP, with static nuclei and a dipole correction, for a free-standing stack. It's relaxed in r²SCAN+rVV10 at 380 eV and 12×12 k-points, and again in each of rev-vdW-DF2, optB86b-vdW and LDA, on that method's own lattice. The lattice is the lone layer's. HSE06-D3(BJ) gives single points on the r²SCAN+rVV10 structures, at 350 eV and 6×6 k-points. Levels are generalised Kohn–Sham ones, on the mesh and the lines of symmetry, or for HSE06 on its mesh and at the main method's edges and valleys. Spin–orbit coupling is left out unless it's named, and starts with spin were tried in r²SCAN+rVV10. Each layer's type of structure is assumed, and it may never have been made in that form. The stacking is chosen, and keeps its threefold symmetry. It needn't be the lowest. The FFT grids are set by hand, so that compared runs share them, and VASP warns wherever one is under its accurate size.", "definitions": "A stacking's letters are its planes' sites from the bottom, with capitals for the anions and a space between layers. Two layers are parallel if the sites run the same way from the first plane of each to its second. The binding energy is against the layers alone on the same lattice, per area of one interface, and a spacing is between the facing planes of atoms. The potential's step is the electrostatic potential in the vacuum above less that below, and so is positive where the dipole points up. An electron's vacuum level is that much higher below than above. The polarisation is the dipole per area, which is ε₀ times the step. The moved electrons are those that cross the middle of a gap as the layers are put together.", "known_errors": ["Against measurements, r²SCAN+rVV10's mean absolute error, as a share of their mean, is 16% for the steps of BN's and four dichalcogenides' parallel stacks of 2 to 6 layers (chiefly Wang et al., arXiv:2108.07659, and Cao et al., arXiv:2407.20303; 14 values, mostly too low; 18% in changes between like cases, with 13 of 16 the right way; mark met); 0.3% for hexagonal layers' lattice constants, against their bulk crystals' (11 values, mostly too high; 2.2% in changes between like cases, with 53 of 53 the right way; mark met); 1.6% for the distances between layers' middles, against their bulk crystals' (13 values, mostly too high; 3.4% in changes between like cases, with 67 of 67 the right way; mark met). The marks are our own, and were set beforehand.", "r²SCAN+rVV10's steps are 10% off measured ones in bilayers and 20% in thicker stacks, for BN and dichalcogenides. It puts MoS₂'s above those of WS₂, MoSe₂ and WSe₂, where the one study of all four puts it lowest.", "The LDA has no long-range dispersion. Its binding energies in an early sample of bilayers differ from r²SCAN+rVV10's by 34% (144 cases, mostly below, and 50% at worst).", "Band edges and gaps weren't checked against measurements. These methods' gaps, HSE06's included, are usually under a free layer's quasiparticle gap."], "layers": [{"layer": "WS₂", "structure": "trigonal prismatic (H)", "r²SCAN+rVV10": {"own_lattice_constant_A": 3.173, "strain_percent": 0.0, "size_of_its_own_step_V": 0.0}}], "each_layer_against_the_one_below": ["parallel", "parallel", "antiparallel", "parallel"], "lattice_constant_A": {"r²SCAN+rVV10": 3.173, "rev-vdW-DF2": 3.17, "optB86b-vdW": 3.168, "LDA": 3.131}, "binding_energy_meV_per_A2": {"r²SCAN+rVV10": 22.42, "LDA": 12.25}, "spacings_from_the_bottom_A": {"r²SCAN+rVV10": [3.127, 3.118, 3.126, 3.127], "rev-vdW-DF2": [3.051, 3.05, 3.055, 3.051], "optB86b-vdW": [3.066, 3.065, 3.073, 3.066], "LDA": [2.938, 2.944, 2.944, 2.938]}, "potential's_step_mV": {"r²SCAN+rVV10": -55.3, "rev-vdW-DF2": -61.2, "optB86b-vdW": -57.8, "LDA": -78.4, "HSE06-D3(BJ)": -49.7}, "methods_agree_on_its_sign": "yes", "polarisation_pC_per_m": {"r²SCAN+rVV10": -0.49, "rev-vdW-DF2": -0.542, "optB86b-vdW": -0.512, "LDA": -0.694, "HSE06-D3(BJ)": -0.44}, "rise_of_the_mean_potential_at_the_atoms_from_each_layer_to_the_next_mV": {"r²SCAN+rVV10": [-46.7, -55.2, -0.3, 46.9], "rev-vdW-DF2": [-52.3, -61.1, -0.1, 52.4], "rev-vdW-DF2 with spin–orbit coupling": [-51.8, -60.8, -0.1, 51.9], "optB86b-vdW": [-49.7, -57.8, -0.1, 49.7], "LDA": [-66.7, -78.4, 0.1, 66.5], "HSE06": [-41.9, -49.7, -0.2, 42.1]}, "electrons_moved_up_across_each_gap_1e12_per_cm2": {"r²SCAN+rVV10": [1.65, 1.7, 0.0, -1.65]}, "gap_eV": {"r²SCAN+rVV10": 1.245, "rev-vdW-DF2": 1.068, "rev-vdW-DF2 with spin–orbit coupling": 0.956, "optB86b-vdW": 1.1, "LDA": 0.941, "HSE06": 1.647}, "valence_and_conduction_edges_against_the_vacuum_above_eV": {"r²SCAN+rVV10": [-5.29, -4.045], "rev-vdW-DF2": [-5.322, -4.254], "rev-vdW-DF2 with spin–orbit coupling": [-5.317, -4.361], "optB86b-vdW": [-5.294, -4.194], "LDA": [-5.229, -4.288], "HSE06": [-5.496, -3.849]}, "their_places": {"r²SCAN+rVV10": ["Γ, with 3%, 20%, 40%, 31% and 6% on the layers from the bottom", "0.53 of the way from Γ to K, with 18%, 30%, 27%, 18% and 7% on the layers from the bottom"], "rev-vdW-DF2 with spin–orbit coupling": ["Γ, with 3%, 19%, 40%, 32% and 6% on the layers from the bottom", "0.53 of the way from Γ to K, with 34%, 40%, 21%, 4% and 1% on the layers from the bottom"], "HSE06": ["Γ, with 3%, 21%, 40%, 30% and 6% on the layers from the bottom", "K, with 100%, 0%, 0%, 0% and 0% on the layers from the bottom"]}, "r²SCAN+rVV10_structure": {"cell_A": [[2.7482, -1.5867, 0.0], [2.7482, 1.5867, 0.0], [0.0, 0.0, 43.0]], "fractional_positions": {"S": "0.0000 0.0000 0.1727; 0.0000 0.0000 0.2455; 0.3333 0.3333 0.3182; 0.3333 0.3333 0.3910; 0.6667 0.6667 0.4635; 0.6667 0.6667 0.5363; 0.0000 0.0000 0.6090; 0.0000 0.0000 0.6818; 0.3333 0.3333 0.7545; 0.3333 0.3333 0.8273", "W": "0.3333 0.3333 0.2091; 0.6667 0.6667 0.3546; 0.0000 0.0000 0.4999; 0.6667 0.6667 0.6454; 0.0000 0.0000 0.7909"}}, "run_times": ["r²SCAN+rVV10 relaxation in VASP, 3 runs (3 atoms): 62 to 98 s each on 8 vCPUs (AMD EPYC).", "r²SCAN+rVV10 relaxation in VASP (15 atoms): 616 s on 16 vCPUs (AMD EPYC).", "r²SCAN+rVV10 single point and bands in VASP (15 atoms): 431 s on 32 vCPUs (AMD EPYC).", "rev-vdW-DF2 relaxation in VASP, 3 runs (3 to 15 atoms): 80 to 328 s each on 8 vCPUs (AMD EPYC).", "rev-vdW-DF2 single point and bands in VASP (15 atoms): 378 s on 16 vCPUs (AMD EPYC).", "rev-vdW-DF2 single point and bands with spin–orbit coupling in VASP (15 atoms): 1,750 s on 32 vCPUs (AMD EPYC).", "optB86b-vdW relaxation in VASP, 3 runs (3 to 15 atoms): 68 to 530 s each on 8 vCPUs (AMD EPYC, Intel Xeon).", "optB86b-vdW single point and bands in VASP (15 atoms): 284 s on 16 vCPUs (AMD EPYC).", "LDA relaxation in VASP, 3 runs (3 to 15 atoms): 35 to 664 s each on 8 vCPUs (AMD EPYC).", "LDA single point and bands in VASP (15 atoms): 239 s on 16 vCPUs (AMD EPYC).", "r²SCAN+rVV10 single points with spin in VASP (15 atoms): 1,630 s on 16 vCPUs (AMD EPYC).", "r²SCAN+rVV10 single points of the layers, together and alone, in VASP (15 atoms): 607 s on 16 vCPUs (Intel Xeon).", "HSE06-D3(BJ) single point in VASP (15 atoms): 1,506 s on 32 vCPUs (Intel Xeon)."]}